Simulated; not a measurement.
{"formula": "RbLiNpCl6", "space_group": "P-31c", "property": "effective masses", "method": {"name": "r²SCAN+rVV10 without spin–orbit coupling or phonons, as the bare bands' conductivity masses, averaged over each edge's carriers at 300 K", "program": "The DFT code and BoltzTraP2 26.3.1"}, "notes": ["A carrier's mass is the harmonic mean over directions.", "The distance to the next band is the least at one k-point, among the states within 0.1 eV of the edge.", "A density-of-states mass is that of one band with both spins which would hold as many carriers.", "Spin–orbit coupling splits a degenerate valence top, and can make the holes' density-of-states mass lighter.", "The moments are held in their order, which a real crystal may have lost at 300 K. Another order, even of nearly the same energy, can halve or double a heavy mass.", "Values are capped at 50 mₑ. A heavier mass is only rough, and the interpolation's noise can make it far too light.", "In reality an actinide's 5f bands are much changed by spin–orbit coupling and by correlation, which are left out, so the figures for any edge that is made of them are only a rough guide.", "The remaining notes are on the crystal's structure and ground state.", "A partly filled 5f shell has several states in r²SCAN, and a calculation can end in one that is up to 0.1 eV per atom above the lowest, with another gap and another ranking of the magnetic orders.", "The ground state's moments on neptunium are the spins alone, without the orbital moments that spin–orbit coupling brings. The real moments on neptunium, and their order, may be quite different, or they may vanish.", "r²SCAN puts the filled 5f levels of neptunium too high and the empty ones too low, so the real gap may be much wider than r²SCAN's, as it was by 1.5 to 2 eV in our tests of three dioxides.", "With spin–orbit coupling a gap in r²SCAN+rVV10 is usually too narrow, so it needn't be nearer the real one than the gap without.", "r²SCAN+rVV10 can choose the wrong magnetic order, or give one to a crystal that really has none."], "caution": "Some of these results are doubtful; see the notes after them.", "structure": {"cell": {"a": 6.672, "c": 14.42}, "sites": [["Rb", "2b", 0, 0, 0], ["Li", "2c", "1/3", "2/3", 0.25], ["Np", "2d", "2/3", "1/3", 0.25], ["Cl", "12i", -0.005, 0.3638, 0.6472]], "relaxed_in": "r²SCAN+rVV10", "starting_structure": "a calculated one from the Alexandria database"}, "values": {"electron_mass_mₑ": "over 50", "electron_masses_by_direction_mₑ": {"in the ab plane": 40, "along c": "over 50"}, "electron_density_of_states_mass_mₑ": 20, "effective_density_of_conduction_states_at_300_K_per_cm3": 2.3e+21, "conduction_bottom_at": "M", "distance_to_the_next_conduction_band_of_its_spin_eV": 0.0, "distance_to_the_conduction_bottom_of_the_other_spin_eV": 0.49, "hole_mass_mₑ": "over 50", "hole_masses_by_direction_mₑ": {"in the ab plane": "over 50", "along c": "over 50"}, "hole_density_of_states_mass_mₑ": 23, "effective_density_of_valence_states_at_300_K_per_cm3": 2.7e+21, "valence_top_at": "Γ", "distance_to_the_next_valence_band_of_its_spin_eV": 0.0, "distance_to_the_valence_top_of_the_other_spin_eV": 1.17}, "ground_state": {"method": "r²SCAN+rVV10", "program": "dft", "energy_above_hull_meV_per_atom": 18, "magnetic_order": "ferromagnetic", "kind_of_order_is_decided_in_this_method": false}, "notes_on_the_results": {"notes": ["Electrons, whose edge lies at M: 39.8 mₑ in the ab plane and 220 along c, with a harmonic mean of 55. Their density-of-states mass, that of one band with both spins which would hold as many carriers as all their valleys do, is 20.2 mₑ. At the edge's own wavevector, the next band of its spin lies 0.01 eV higher. Among the states within 0.1 eV of the edge, that vertical distance falls to zero. The other spin's edge lies about 0.49 eV higher.", "Holes, whose edge lies at Γ: 96 mₑ in the ab plane and 120 along c, with a harmonic mean of 100. Their density-of-states mass, that of one band with both spins which would hold as many carriers as all their valleys do, is 22.7 mₑ. Two bands of one spin meet at the edge, to within 5 meV. The other spin's edge lies about 1.17 eV lower.", "The gap of these bands, 1.87 eV, is well under HSE06's, 3.73, so their edges may be other states than the real ones, or have other shapes.", "The interpolation failed our checks on a uniform k-mesh of 108 points, so these masses are from one of 864, with any finer points near the band edges.", "The remaining notes are on the crystal's structure and ground state.", "The magnetic order is undecided, since the lowest states are too close to rank with confidence."], "on_the_method": {"known_error": "We have no test on magnets or on bands as narrow as its electrons' and holes', whose masses depend strongly on the functional, and whose real carriers often hop as small polarons."}}, "run_times": {"this_property": ["r²SCAN+rVV10 single point with band energies, 14 runs (18 atoms, 75 k-points, spin-polarised): from 26 s (bands at 12 k-points) to 3.8 min (bands at 320 k-points) on 16 vCPUs, summing to 27 min.", "BoltzTraP2, band interpolation and Boltzmann transport, 3 runs (18 atoms, 16 bands): from 6 s (17 irreducible k-points) to 23 s (329 irreducible k-points) on 4 vCPUs (AMD EPYC), summing to 36 s.", "Together these used 7.1 vCPU-hours."]}}